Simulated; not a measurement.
{"formula": "La2RhSn8", "space_group": "P4/mmm", "property": "Mössbauer parameters", "of": {"nucleus": "119Sn"}, "method": {"name": "r²SCAN", "program": "dft", "known_error": "In our tests its isomer shifts missed 27 measured ones by 0.12 mm/s on average, and its splittings were typically a quarter off, and too large for tin(II)."}, "notes": ["The parameters are for atoms at rest. Velocities are for the γ ray of 23.87 keV. The splitting has the sign of eQVzz, for the excited level's tabulated quadrupole moment Q of −132 mb (Stone, IAEA, INDC(NDS)-0833, 2021). A site's number counts its element's sites in the structure's order.", "The isomer shift is against CaSnO₃ or SnO₂, from the density at the nucleus by a straight line that is fitted to the measured shifts of 27 sites. How well it ranks similar crystals hasn't been tested.", "Spin–orbit coupling is left out, which can move the gradients at and beside Sn. In our tests it moved some heavy elements' by next to nothing, and Bi's in Bi₂Se₃ by over half.", "The remaining notes are on the crystal's structure and ground state.", "r²SCAN puts grey tin, the reference for Sn, about 0.1 eV per atom too far below white tin, the metal (against the real difference in Mehl et al., arXiv:2010.07168). So a metal's formation energy can be about 0.1 eV too high for each Sn atom, as our fit to measured intermetallics also finds, with a wide scatter. That changes its energy above the hull only where elemental Sn is a competing phase."], "values": {"sites": {"Sn1": {"isomer_shift_mm_per_s": 2.42, "quadrupole_splitting_mm_per_s": -1.6, "Vzz_1e21_V_per_m2": 19.3, "asymmetry": 0.06, "Vzz_axis": "at right angles to c"}, "Sn2": {"isomer_shift_mm_per_s": 2.51, "quadrupole_splitting_mm_per_s": -1.39, "Vzz_1e21_V_per_m2": 16.8, "asymmetry": 0, "Vzz_axis": "along c"}, "Sn3": {"isomer_shift_mm_per_s": 2.28, "quadrupole_splitting_mm_per_s": -1.39, "Vzz_1e21_V_per_m2": 16.7, "asymmetry": 0.12, "Vzz_axis": "at right angles to c"}}, "mean_isomer_shift_mm_per_s": 2.37}, "structure": {"cell": {"a": 4.765, "c": 12.498}, "sites": [["La", "2g", 0, 0, 0.3111], ["Rh", "1a", 0, 0, 0], ["Sn", "2e", 0, 0.5, 0.5], ["Sn", "2h", 0.5, 0.5, 0.3016], ["Sn", "4i", 0, 0.5, 0.1189]], "relaxed_in": "r²SCAN", "starting_structure": "a calculated one from the Alexandria database"}, "ground_state": {"method": "r²SCAN", "program": "dft", "energy_above_hull_meV_per_atom": 41, "magnetic_order": "none"}, "notes_on_the_results": {"notes": ["By Löwdin's projections, Sn1's valence shell holds 1.50 s and 2.52 p electrons, of which the p orbital along the axis of Vzz holds 0.71 electrons, and the two across it 0.90 each on average; Sn2's valence shell holds 1.52 s and 2.51 p electrons, of which the p orbital along the axis of Vzz holds 0.72 electrons, and the two across it 0.89 each on average; Sn3's valence shell holds 1.47 s and 2.50 p electrons, of which the p orbital along the axis of Vzz holds 0.73 electrons, and the two across it 0.89 each on average. These counts move charge from anions to cations, so they compare only between sites with like neighbours, and to about 0.03 electron. In our tests an imbalance of under 0.2 electron followed the gradient poorly. In a few test crystals an s electron was worth about +3.6 mm/s of shift, and a p electron −0.4."]}, "run_times": {"this_property": ["r²SCAN single point with electric field gradients (11 atoms, 726 k-points): 18 s on 16 vCPUs (AMD EPYC).", "r²SCAN single point with electric field gradients (11 atoms, 324 k-points): 28 s on 4 vCPUs (AMD EPYC).", "r²SCAN single point (11 atoms, 324 k-points): 36 s on 4 vCPUs (AMD EPYC).", "Together these used 9.1 vCPU-minutes."]}}